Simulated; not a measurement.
{"formula": "CaGeSe2", "space_group": "Pmc2_1", "property": "refractive index and optical absorption", "method": {"name": "r²SCAN by independent particles, moved to HSE06's gap, without excitons, local fields, phonons or spin–orbit coupling", "program": "dft", "known_error": "In our tests on 54 crystals with direct gaps over 1.2 eV, it missed the refractive index measured below the gap by 3% on average, while Abbe numbers were about a quarter too high, and absorption near the edge was often only half the measured."}, "notes": ["Coordinates of k are in the reciprocal axes of the conventional cell."], "caution": "Some of these results are doubtful; see the notes after them.", "structure": {"cell": {"a": 4.114, "b": 4.12, "c": 11.305}, "sites": [["Ca", "2a", 0, 0.2045, 0], ["Ge", "2b", 0.5, 0.3682, 0.2322], ["Se", "2a", 0, 0.2401, 0.7232], ["Se", "2b", 0.5, 0.2963, 0.4469]], "relaxed_in": "r²SCAN", "starting_structure": "a calculated one from the Open Quantum Materials Database"}, "values": {"refractive_index_at_long_wavelengths": 3.38, "electronic_permittivity": 11.4, "refractive_index_at_589_nm": 3.73, "refractive_index_at_589_nm_by_polarisation": {"along a": 4.29, "along b": 3.59, "along c": 3.38}, "birefringence_at_long_wavelengths": 0.823, "birefringence_at_589_nm": 0.912, "abbe_number": null, "onset_of_direct_absorption_at_1_per_μm_eV": 1.02, "onset_above_band_gap_eV": 0.05, "onset_of_direct_absorption_at_10_per_μm_eV": 1.56, "direct_absorption_at_589_nm_per_μm": 20, "efficiency_of_an_ideal_solar_cell_0.5_μm_thick_by_direct_absorption_percent": 29.3}, "ground_state": {"method": "r²SCAN", "program": "dft", "energy_above_hull_meV_per_atom": 64, "magnetic_order": "none"}, "notes_on_the_results": {"notes": ["Every transition is moved up by 0.17 eV, which makes the least direct gap 0.98 eV, as in HSE06. That is also its band gap, to within 0.02 eV.", "The transition across r²SCAN's least direct gap, at a point near k = (0.04, 0.5, 0), is allowed: its Kane energy 2|p|²/m is 1.25 eV, as a mean over polarisations (0.00 along a, 3.7 along b and 0.00 along c). Another strong transition lies only 0.07 eV higher, and isn't counted.", "Some polarisation reaches 1 per μm at 0.98 eV, and at 1.42 eV all of them do, a spread of 0.44 eV. By axis, it is first reached at 1.06 eV along a, 0.98 eV along b and 1.42 eV along c.", "Up to 8 eV, the mean ε₂, smoothed by 0.1 eV, has peaks of 13 at 2.8 eV and 10 at 4.5 eV.", "Light of 589 nm lies above the direct gap, so the index there is the real part of a complex one, which we haven't tested and which can change fast with the wavelength. The mean index rises by 0.0133 from 656 to 486 nm, for an Abbe number of 205.0, which doesn't count, since the crystal absorbs at or near those wavelengths.", "Sunlight (AM1.5G) offers 50.0 mA/cm² above the band gap of 0.97 eV, of which a film 500 nm thick on a mirror, with no reflection at its front, absorbs 46.9. With only the radiative loss of a perfect absorber with that gap, a film's efficiency would be 29.3%.", "Spin–orbit coupling, which is left out, narrows the band gap by 0.06 eV, and may move the onsets by as much.", "The onsets share the error of HSE06's gap. In our tests on 27 semiconductors to which it gave under 1 eV, HSE06 missed the measured gap by 0.2 eV on average.", "The remaining notes are on the crystal's structure and ground state.", "Started from a learned potential's guess instead, DFT relaxes the crystal into another form, with space group Pmc2_1 and 25.54 Å³ per atom, which is 24 meV per atom lower.", "Another structure of this formula, one from Alexandria in space group Pm, lies 25 meV per atom below the crystal.", "At its size, the gap in r²SCAN is typically 20 to 40% too narrow, by our tests, and can be under half the real one."]}, "run_times": {"this_property": ["HSE06 single point with band energies (8 atoms, 96 k-points, bands at 3 k-points): 36 s on 16 vCPUs (Intel Xeon).", "r²SCAN single point with independent-particle optics (8 atoms, 100 k-points, 50-point k-mesh for the optics, 102 bands, k·p interpolation between the k-points): 56 s on 4 vCPUs (Intel Xeon).", "r²SCAN single point with independent-particle optics (8 atoms, 100 k-points, 1 k-point for the optics, 23 empty bands): 22 s on 4 vCPUs (Intel Xeon).", "Together these used 15 vCPU-minutes."]}}